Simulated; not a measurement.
{"formula": "Ni2FeGa", "space_group": "Fm-3m", "property": "magnetic moments under pressure", "method": {"name": "r²SCAN, from cells of slightly less and more volume with the shape and atoms relaxed, at 0 K", "program": "dft", "known_error": "In our tests of r²SCAN on three strongly magnetic metals, the net moment's fall with pressure was within 12% of the measured one in two of them, but three times too small in YFe₂, and in 29 crystals whose d ln m/d ln V was 1 or more, another meta-GGA found no magnetic order in half, and typically differed by a factor of two in the rest."}, "notes": ["The remaining notes are on the crystal's structure and ground state.", "r²SCAN puts the magnetic metals Cr, Fe and Co too low in energy beside many of their compounds, so one that has been made can seem unstable, most of all where that element is among its competing phases.", "r²SCAN can give a metal moments that are too large, or that the real one lacks, and can choose the wrong order."], "caution": "Some of these results are doubtful; see the notes after them.", "values": {"log_moment_slope_with_log_volume": 0.65, "hydrostatic_bulk_modulus_GPa": 185}, "structure": {"cell": {"a": 5.708}, "sites": [["Ni", "8c", 0.25, 0.25, 0.25], ["Fe", "4a", 0, 0, 0], ["Ga", "4b", 0.5, 0.5, 0.5]], "relaxed_in": "r²SCAN", "starting_structure": "a calculated one from the Open Quantum Materials Database"}, "ground_state": {"method": "r²SCAN", "program": "dft", "energy_above_hull_meV_per_atom": 29, "magnetic_order": "ferromagnetic"}, "notes_on_the_results": {"notes": ["With 2% less and more volume (steps of 0.02 in ln V), and the shape and atoms relaxed, in the same magnetic order, the pressure changes by +3.88 and −3.52 GPa, which is a bulk modulus of 185 GPa.", "The integral of the spin density's size, which is 1.05 μB per atom, changes by −1.28% when squeezed and by +1.33% when stretched, so d ln m/d ln V is 0.65. The net moment changes by −0.044 and +0.047 μB per formula unit.", "Its elastic constants didn't settle whether the structure is mechanically stable, and these results are for it with its symmetry kept."]}, "run_times": {"this_property": ["r²SCAN relaxation in a fixed cell, 3 runs (4 atoms, 17×17×17 k-mesh, spin-polarised, 1 step): 7 to 8 s each on 16 vCPUs (AMD EPYC), summing to 22 s."]}}